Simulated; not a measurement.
{"material": "amorphous SiO₂/largely crystalline HfO₂ with an oxide layer of 75% Nb and 25% Dy", "family": "dipole layers between amorphous silica and largely crystalline hafnia", "design": {"dopant": "Dy", "codopant": "Nb", "share": 75}, "added_cations_1e14_per_cm2": {"Dy": 1.81, "Nb": 5.44}, "method": "Learned potentials made this structure. NEP89 quenched the two films, and PET-MAD relaxed them, and then, with every mass set to 25 u, melted the middle of the stack at 5000 K, held it at 3200 K for 4.5 ps, cooled it to 1400 K in 9 ps and then to 100 K, and relaxed it. r²SCAN in our DFT code at 500 eV (PAW, Γ point, dipole correction) then relaxed it for up to 12 steps, towards 0.12 eV/Å. Atoms tagged 0 stayed where the potentials put them, and those tagged 2 moved as one body. The undoped stacks' and crystalline oxides' values were calculated beforehand in our DFT code, with the same PAW files. A threshold shift is the vacuum step of a blank, which is the same stack with a layer of HfO₂, less this stack's. The learned potential is poor for open 4f shells, so it melted Y in place of Dy, and only the DFT relaxation tells the two apart. There Dy is trivalent, with its 4f electrons held in the core, so their levels are left out of the gap.", "check_against_measurements": "This method missed its check: for six elements, differences between mean shifts were 0.32 V off, where 0.25 was allowed and predicting no change gives 0.44. That supports a large change's direction, and not its size. The other quantities are unchecked. Measured with Dy alone, in other stacks: about −0.25 V from a 1 nm cap, of which an unknown share reached the interface (Van Elshocht et al., Journal of Vacuum Science and Technology B 27, 209, 2009). No measured shift was compared for Nb.", "limits": "There is no silicon channel, gate metal or fixed charge, and the layer was put at the interface by hand. The potentials have no explicit long-range electrostatics. PET-MAD's energies favour large dipoles more than r²SCAN's do, so it probably exaggerates differences between layers. The slab's free faces can set its gap. The melt's height is fixed by an assumed volume for each oxide, which the added thickness mostly repeats.", "note": "This is one small glass. Its step scatters from glass to glass by 0.6 to 1.2 V, depending on the layer, so only the mean of many is a prediction. A state's shares are as our DFT code divides it among the atoms, and another division would give other shares.", "caution": "Some of these results are doubtful; see the notes after them.", "zero_of_the_shifts": "The blank only adds HfO₂ to HfO₂, which should shift nothing, yet its vacuum step lies 0.26 ± 0.05 V from that of the stack with no layer, for an unknown cause. So the zero of these shifts is unsure by about that much, and those from the blank were mostly more negative than the measured ones. This layer's mean shift is negative from the blank and positive from the stack with no layer, so the calculation doesn't show which way it moves a threshold.", "threshold_shift_of_all_cells_V": {"mean": -0.151, "standard_error": 0.07, "cells": 128, "mean_from_the_stack_with_no_layer": 0.113}, "r2SCAN": {"vacuum_step_hafnia_less_silica_eV": -0.884, "slab_gap_eV": 3.063, "highest_filled_state_shares": {"O": 0.96, "Si": 0.0, "Hf": 0.04, "Nb": 0.0, "Dy": 0.0}, "lowest_empty_state_shares": {"O": 0.35, "Si": 0.01, "Hf": 0.04, "Nb": 0.6, "Dy": 0.0}, "threshold_shift_V": -0.482, "largest_force_left_eV_per_angstrom": 0.369, "dopants": {"Dy": {"effective_coordination_number": 5.57, "oxygen_bond_angstrom": 2.269, "share_of_its_oxygens_on_Si": 0.44, "share_of_its_oxygens_on_Hf": 0.11}, "Nb": {"effective_coordination_number": 4.57, "oxygen_bond_angstrom": 1.906, "share_of_its_oxygens_on_Si": 0.32, "share_of_its_oxygens_on_Hf": 0.36}}, "Si_O_Si_bridges": 40, "oxygens_on_one_Si": 16, "O_O_bonds": 0}, "structure_from_the_learned_potentials": {"cell_angstrom": [10.5, 10.5, 30.0], "elements": "O O O O O Si Si O Si Si Si Si O O O O O O Si O O O Si O Si Si O Si Si O O O O O O Si O O O O Si O O O O Si Si Si O O O Si Si Si O O O O O O O Si O O O Si O O Si Si O O Hf O O O Hf Hf O O O O Hf O O Hf O O Hf O Hf O O O Hf O O O O O Hf Hf O O O O O O O Hf O O O O O O O Hf Hf Hf Hf O O O O O Hf O O Hf Hf O O Hf Hf O O Hf Hf O Hf Hf O O Nb O O O Nb O O O O O O Dy O Dy Nb O Nb O O O O O Nb Nb O O", "tags": "00011101110100101100001110110011101000110001010010101100001001111000111112211211212111211122221112222112222221121112112221112222221211211211122111111111111111111111111111", "positions_angstrom": [[0.65, 7.372, 8.752], [7.923, 1.244, 8.981], [8.606, 9.774, 5.968], [2.176, 2.728, 13.242], [2.897, 10.427, 10.918], [7.948, 6.697, 10.117], [7.054, 9.508, 6.411], [6.727, 6.996, 11.094], [8.13, 2.8, 9.296], [5.599, 3.477, 11.106], [3.577, 5.791, 7.343], [3.631, 9.244, 11.706], [9.646, 9.429, 8.276], [1.666, 3.479, 5.416], [8.988, 7.923, 10.271], [0.365, 2.667, 7.514], [0.111, 4.004, 12.27], [3.284, 5.737, 11.361], [6.63, 6.561, 7.146], [2.725, 1.775, 7.038], [2.504, 6.864, 6.744], [7.392, 6.573, 8.591], [1.28, 2.926, 11.893], [0.811, 1.422, 11.455], [6.267, 9.249, 16.362], [6.426, 0.661, 8.718], [5.704, 0.41, 10.139], [9.198, 4.093, 11.453], [10.016, 9.482, 6.708], [9.395, 3.806, 5.644], [9.398, 3.004, 10.258], [8.86, 5.47, 10.677], [4.778, 10.094, 12.544], [0.58, 0.2, 6.525], [7.253, 0.276, 12.337], [1.262, 1.297, 7.528], [8.175, 3.65, 7.956], [7.003, 2.709, 5.717], [6.87, 3.314, 10.148], [4.418, 3.716, 10.024], [0.353, 3.848, 6.368], [1.536, 0.612, 8.956], [5.041, 6.431, 7.435], [5.645, 4.77, 12.04], [3.737, 4.37, 6.597], [0.823, 10.253, 15.848], [5.783, 1.675, 6.026], [3.136, 2.977, 6.032], [8.084, 3.768, 12.551], [4.432, 2.27, 5.299], [2.648, 8.537, 12.773], [7.929, 3.869, 6.37], [3.106, 4.657, 10.174], [1.393, 0.254, 10.501], [6.676, 9.743, 7.984], [6.801, 7.912, 6.241], [5.627, 1.62, 7.661], [6.175, 0.134, 5.585], [5.404, 2.154, 12.039], [0.434, 5.36, 6.984], [0.163, 8.031, 6.291], [10.229, 8.515, 9.46], [0.535, 9.365, 10.596], [7.407, 1.809, 16.009], [3.789, 1.922, 15.253], [0.928, 6.899, 7.197], [2.892, 5.455, 8.775], [7.207, 5.324, 6.259], [5.779, 0.607, 11.75], [2.303, 2.386, 14.816], [1.964, 3.584, 10.586], [1.302, 1.214, 15.347], [8.685, 0.192, 20.527], [1.528, 0.212, 22.688], [10.273, 8.317, 24.698], [6.724, 6.8, 21.021], [8.583, 0.846, 17.376], [3.276, 1.629, 23.171], [4.883, 1.235, 18.562], [1.367, 7.407, 19.264], [6.777, 0.259, 24.643], [9.94, 1.707, 20.989], [10.274, 6.877, 23.174], [9.18, 7.145, 18.131], [7.509, 5.494, 16.796], [9.396, 3.131, 19.611], [5.024, 7.992, 22.884], [2.908, 7.559, 16.836], [3.418, 10.478, 17.83], [4.343, 8.133, 10.805], [5.025, 9.465, 24.273], [8.536, 5.463, 22.688], [3.275, 0.259, 24.644], [8.522, 7.989, 22.886], [4.882, 0.271, 20.54], [5.277, 3.798, 17.508], [2.408, 1.916, 18.086], [6.771, 8.318, 24.701], [5.024, 2.743, 22.881], [6.776, 5.508, 24.643], [5.025, 4.214, 24.272], [1.68, 5.834, 20.487], [4.261, 5.549, 15.76], [10.278, 5.508, 24.648], [3.275, 5.51, 24.646], [3.276, 8.319, 24.699], [8.536, 0.212, 22.688], [1.527, 5.462, 22.689], [10.277, 0.257, 24.646], [8.103, 3.229, 14.421], [1.451, 9.881, 17.34], [8.525, 2.74, 22.886], [3.343, 6.845, 21.089], [9.109, 1.531, 13.945], [9.184, 8.691, 20.236], [1.524, 7.99, 22.888], [6.998, 9.596, 14.946], [5.505, 2.509, 16.071], [3.273, 6.88, 23.173], [6.772, 6.879, 23.174], [1.525, 9.464, 24.274], [3.646, 1.715, 20.858], [8.038, 1.72, 19.102], [6.208, 3.728, 14.8], [5.03, 0.216, 22.688], [10.277, 3.068, 24.695], [8.525, 9.463, 24.273], [6.773, 3.069, 24.697], [1.528, 2.74, 22.884], [1.527, 4.214, 24.273], [8.552, 6.622, 20.22], [3.277, 3.068, 24.698], [7.178, 9.866, 17.536], [4.127, 3.117, 19.282], [6.774, 1.63, 23.172], [8.418, 4.784, 19.57], [9.699, 10.25, 15.958], [8.528, 4.214, 24.273], [4.997, 5.667, 20.632], [6.78, 0.636, 20.956], [0.0, 8.582, 18.618], [10.276, 1.627, 23.172], [5.026, 5.465, 22.687], [2.818, 4.596, 17.947], [8.366, 10.352, 13.81], [4.714, 9.912, 16.326], [0.748, 4.055, 19.451], [1.461, 9.15, 14.887], [1.326, 3.382, 17.678], [9.541, 9.208, 13.114], [3.215, 4.469, 20.447], [0.582, 5.453, 17.052], [5.015, 7.206, 13.501], [2.007, 6.458, 14.591], [5.891, 7.676, 16.339], [0.649, 7.784, 13.433], [10.291, 6.384, 21.1], [3.664, 8.27, 14.805], [5.008, 6.577, 11.827], [5.252, 6.296, 18.673], [9.356, 5.967, 16.383], [9.654, 7.219, 15.15], [3.825, 9.503, 19.409], [1.836, 3.657, 15.734], [9.355, 4.438, 15.256], [5.666, 3.861, 20.179], [2.437, 5.902, 16.32], [5.688, 5.798, 16.996], [9.997, 2.649, 17.649], [9.842, 0.01, 18.746]]}, "structure_after_r2SCAN": {"cell_angstrom": [10.5, 10.5, 30.0], "elements": "O O O O O Si Si O Si Si Si Si O O O O O O Si O O O Si O Si Si O Si Si O O O O O O Si O O O O Si O O O O Si Si Si O O O Si Si Si O O O O O O O Si O O O Si O O Si Si O O Hf O O O Hf Hf O O O O Hf O O Hf O O Hf O Hf O O O Hf O O O O O Hf Hf O O O O O O O Hf O O O O O O O Hf Hf Hf Hf O O O O O Hf O O Hf Hf O O Hf Hf O O Hf Hf O Hf Hf O O Nb O O O Nb O O O O O O Dy O Dy Nb O Nb O O O O O Nb Nb O O", "tags": "00011101110100101100001110110011101000110001010010101100001001111000111112211211212111211122221112222112222221121112112221112222221211211211122111111111111111111111111111", "positions_angstrom": [[0.65, 7.372, 8.752], [7.923, 1.244, 8.981], [8.606, 9.774, 5.968], [2.199, 2.825, 13.269], [2.935, 10.47, 10.901], [7.957, 6.714, 10.113], [7.054, 9.508, 6.411], [6.749, 6.971, 11.123], [8.118, 2.805, 9.303], [5.597, 3.512, 11.119], [3.577, 5.791, 7.343], [3.666, 9.315, 11.731], [9.646, 9.429, 8.276], [1.666, 3.479, 5.416], [8.982, 7.956, 10.27], [0.365, 2.667, 7.514], [0.123, 4.026, 12.26], [3.298, 5.787, 11.351], [6.63, 6.561, 7.146], [2.725, 1.775, 7.038], [2.504, 6.864, 6.744], [7.392, 6.573, 8.591], [1.308, 2.96, 11.915], [0.856, 1.446, 11.479], [6.204, 9.6, 16.359], [6.426, 0.661, 8.718], [5.714, 0.432, 10.146], [9.222, 4.141, 11.426], [10.016, 9.482, 6.708], [9.395, 3.806, 5.644], [9.382, 3.003, 10.272], [8.923, 5.497, 10.6], [4.832, 10.148, 12.558], [0.58, 0.2, 6.525], [7.324, 0.384, 12.308], [1.262, 1.297, 7.528], [8.175, 3.65, 7.956], [7.003, 2.709, 5.717], [6.868, 3.341, 10.156], [4.422, 3.743, 10.03], [0.353, 3.848, 6.368], [1.536, 0.612, 8.956], [5.041, 6.431, 7.435], [5.604, 4.787, 12.076], [3.737, 4.37, 6.597], [0.836, 10.433, 15.92], [5.783, 1.675, 6.026], [3.136, 2.977, 6.032], [8.114, 3.941, 12.551], [4.432, 2.27, 5.299], [2.647, 8.713, 12.825], [7.929, 3.869, 6.37], [3.117, 4.686, 10.186], [1.42, 0.277, 10.509], [6.676, 9.743, 7.984], [6.801, 7.912, 6.241], [5.627, 1.62, 7.661], [6.175, 0.134, 5.585], [5.41, 2.191, 12.047], [0.434, 5.36, 6.984], [0.163, 8.031, 6.291], [10.238, 8.527, 9.466], [0.554, 9.386, 10.597], [7.373, 2.239, 16.071], [3.894, 2.336, 15.308], [0.928, 6.899, 7.197], [2.892, 5.455, 8.775], [7.207, 5.324, 6.259], [5.83, 0.657, 11.754], [2.359, 2.584, 14.868], [1.977, 3.619, 10.602], [1.502, 1.308, 15.39], [8.721, 0.507, 20.618], [1.585, 0.778, 22.801], [10.329, 8.884, 24.811], [6.783, 7.277, 21.14], [8.519, 1.171, 17.448], [3.332, 2.195, 23.284], [4.86, 1.564, 18.709], [1.509, 7.714, 19.305], [6.834, 0.825, 24.756], [9.935, 2.14, 21.083], [10.33, 7.444, 23.288], [9.326, 7.45, 18.286], [7.549, 5.994, 16.931], [9.389, 3.461, 19.663], [5.081, 8.558, 22.997], [3.17, 7.535, 16.834], [3.4, 10.843, 17.924], [4.354, 8.165, 10.864], [5.082, 10.031, 24.386], [8.593, 6.03, 22.802], [3.332, 0.826, 24.757], [8.578, 8.556, 23.0], [4.86, 0.591, 20.63], [5.554, 4.181, 17.708], [2.284, 2.09, 18.193], [6.828, 8.884, 24.814], [5.081, 3.31, 22.994], [6.833, 6.074, 24.756], [5.082, 4.781, 24.385], [1.76, 6.26, 20.615], [4.397, 5.416, 15.841], [10.334, 6.075, 24.761], [3.332, 6.076, 24.759], [3.332, 8.886, 24.812], [8.593, 0.778, 22.802], [1.584, 6.028, 22.802], [10.334, 0.824, 24.759], [8.227, 3.529, 14.462], [1.454, 10.05, 17.413], [8.582, 3.307, 22.999], [3.39, 7.319, 21.214], [9.131, 1.759, 13.974], [9.357, 9.046, 20.412], [1.581, 8.556, 23.001], [6.956, 9.985, 14.963], [5.543, 3.166, 16.041], [3.33, 7.446, 23.286], [6.829, 7.445, 23.288], [1.582, 10.031, 24.387], [3.788, 2.209, 20.997], [8.012, 2.025, 19.225], [6.433, 4.247, 14.765], [5.086, 0.782, 22.801], [10.334, 3.634, 24.808], [8.582, 10.03, 24.386], [6.83, 3.635, 24.81], [1.585, 3.307, 22.997], [1.584, 4.78, 24.386], [8.62, 6.978, 20.396], [3.334, 3.634, 24.811], [7.123, 10.182, 17.538], [4.306, 3.528, 19.408], [6.831, 2.197, 23.286], [8.476, 5.154, 19.734], [9.711, 10.58, 15.999], [8.585, 4.78, 24.386], [5.056, 6.164, 20.739], [6.782, 0.386, 20.809], [0.095, 8.907, 18.78], [10.333, 2.194, 23.285], [5.083, 6.031, 22.8], [2.948, 4.661, 17.936], [8.405, 10.585, 13.84], [4.635, 10.181, 16.384], [0.78, 4.362, 19.51], [1.457, 9.273, 14.998], [1.333, 3.628, 17.794], [9.589, 9.4, 13.228], [3.308, 4.963, 20.415], [0.722, 5.706, 17.107], [4.957, 7.283, 13.543], [2.12, 6.61, 14.575], [5.852, 8.006, 16.244], [0.684, 7.959, 13.502], [10.38, 6.813, 21.223], [3.684, 8.494, 14.853], [5.015, 6.61, 11.886], [5.349, 6.74, 18.756], [9.454, 6.282, 16.541], [9.774, 7.513, 15.317], [3.69, 9.906, 19.55], [1.765, 3.825, 15.748], [9.375, 4.78, 15.378], [5.758, 4.348, 20.371], [2.56, 5.938, 16.253], [5.727, 6.2, 17.083], [9.95, 2.96, 17.706], [9.777, 0.312, 18.779]]}, "notes_on_the_results": {"known_limit": "Where our DFT code holds a lanthanide's 4f shell in the core, it uses pslibrary's PAW files with an added f projector. That projector was set by agreement with VASP, so a repeat in VASP isn't wholly independent. "}, "run_times": ["melt and quench of 2 cells with the learned potential PET-MAD, 64 runs (170 atoms): 2,602 to 6,623 s each on 4 vCPUs (AMD EPYC, Intel Xeon).", "r²SCAN relaxation in our DFT code, 128 runs (170 atoms): 112 to 731 s each on 16 vCPUs (AMD EPYC, Intel Xeon).", "HSE06 single point in our DFT code, 4 runs (170 atoms): 587 to 910 s each on 16 vCPUs (AMD EPYC, Intel Xeon)."]}